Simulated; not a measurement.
{"material": "amorphous Si₈₁N₁₉ at 2.289 g/cm³", "family": "covalent amorphous films", "design": {"base": "Si", "second": "N", "second_percent": 19, "third": null, "third_percent": 0, "fourth": null, "fourth_percent": 0, "packing": 92}, "nominal_atomic_percent": {"N": 19.0, "Si": 81.0}, "method": "One cell of this glass, which learned potentials quenched from the melt and DFT then relaxed. One cell's values scatter about the glass's. Springs hindered gas molecules from forming while it was hot, and where there is Si they also hinder any O from bonding to C or H. The density is an input. So fast a quench leaves far more dangling bonds than a real film has, and the composition may really crystallise or unmix. VASP then calculated the cells in r²SCAN+rVV10 at one k-point, without spin. A cell counts as relaxed if no force is over 0.15 eV/Å. A learned potential proposes how the ions follow a strain or a field, and directions in which it slides are pinned. That can leave one cell's modulus a fifth too high. The moduli are Voigt's averages, an upper bound. Neighbours are counted within 0.4 Å of the sum of their covalent radii but not across four-membered rings, and their means are over the atoms other than hydrogen. The mean bond length averages each kind of bond's median, and leaves out bonds to hydrogen. The formation energy is from the elements' crystals and molecules, whose runs had their own cutoff and k-meshes, with no correction. The electrons' responses are plain r²SCAN's. The spectrum is of independent electrons on a finer mesh, with the empty bands raised by HSE06's shift. The index is at 633 nm, from ε∞ in a finite field, with that spectrum's dispersion. A defect's absorption can pull a cell's index below √ε∞.", "check_against_measurements": {"summary": "Against measurements on deposited films, at their measured densities, this method's mean error, and its root-mean-square error in a change, were: Young's modulus 15% high and 31% (9 cases, and 4 with no value); index 31% high and 76% (10 cases, and 7 with no value); dielectric constant κ 4% low and 23% (13 cases, and 1 with no value). Over amorphous materials of all sorts, they were 1% high and 2% for 50 bond lengths, and 1% high and 13% for 53 coordination numbers. The index did no better than predicting no change. No formation energy or thermal conductivity was compared.", "properties": {"Young's modulus": {"bar": "missed, with an error in a change of 31%, against a bar of 22% and 143% for predicting no change", "least_change_taken_as_resolved": "37%"}, "dielectric constant κ": {"bar": "missed, with an error in a change of 23%, against a bar of 15% and 40% for predicting no change", "least_change_taken_as_resolved": "27%"}, "mean bond length": {"bar": "missed, with an error in a change of 2.7% among films, against a bar of 2% and 22% for predicting no change", "least_change_taken_as_resolved": "4%"}, "mean coordination number": {"bar": "missed, with an error in a change of 13% (15% among films), against a bar of 10% and 69% for predicting no change", "least_change_taken_as_resolved": "17%"}}, "failed": {"refractive index": "an error in a change of 76%, against a bar of 3.5% and 18% for predicting no change"}}, "atoms_in_the_cell": {"N": 18, "Si": 79}, "density_g_per_cm3": 2.289, "youngs_modulus_gpa": 121.027, "mean_coordination": 3.794, "mean_bond_length_angstrom": 2.215, "formation_energy_ev_per_atom": -0.078, "pressure_gpa": -3.634, "bulk_modulus_gpa": 69.167, "shear_modulus_gpa": 50.078, "failures": [], "structure_from_the_learned_potential": {"cubic_cell_side_angstrom": 12.147, "positions_angstrom": {"N": [[8.494, 7.038, 5.819], [8.022, 3.043, 0.537], [5.724, 1.681, 9.666], [5.513, 10.895, 11.218], [5.95, 7.57, 8.071], [7.601, 3.705, 9.299], [11.236, 11.239, 6.037], [7.337, 7.984, 3.531], [10.739, 8.525, 6.77], [8.197, 9.354, 7.6], [9.818, 0.176, 3.859], [8.992, 9.803, 5.001], [8.535, 12.12, 6.46], [7.104, 11.523, 8.879], [7.772, 0.437, 11.478], [1.22, 9.594, 6.887], [7.753, 5.177, 3.768], [5.74, 6.583, 5.353]], "Si": [[3.433, 0.2, 1.262], [3.796, 11.543, 11.252], [8.764, 1.454, 0.386], [8.555, 2.325, 8.77], [11.051, 1.815, 11.955], [2.704, 3.857, 12.133], [8.888, 4.576, 0.72], [0.26, 0.335, 5.553], [4.096, 8.653, 2.189], [6.663, 11.573, 0.222], [7.527, 10.95, 7.295], [9.092, 8.626, 6.285], [8.106, 10.297, 1.721], [5.574, 0.964, 1.671], [0.873, 3.728, 5.149], [5.943, 3.377, 9.717], [0.052, 0.924, 1.619], [10.875, 2.784, 8.33], [6.769, 1.441, 3.636], [11.749, 9.94, 7.103], [0.362, 10.711, 1.543], [3.583, 7.576, 0.132], [5.51, 6.473, 11.447], [4.284, 11.811, 6.015], [0.788, 6.005, 5.925], [2.977, 6.746, 6.733], [2.988, 6.736, 3.235], [3.084, 6.15, 9.006], [6.617, 3.853, 3.298], [2.588, 2.461, 3.865], [1.991, 2.13, 9.02], [7.666, 6.685, 0.209], [5.847, 10.121, 5.724], [4.985, 4.222, 11.679], [8.586, 7.11, 10.187], [9.078, 5.707, 6.866], [12.051, 1.134, 9.844], [0.042, 6.1, 0.792], [4.239, 5.716, 5.044], [8.552, 0.324, 2.654], [9.662, 11.394, 5.314], [7.711, 5.379, 8.825], [10.913, 6.809, 9.612], [1.763, 8.56, 5.745], [4.079, 0.977, 9.566], [9.403, 5.156, 2.976], [7.534, 9.646, 4.04], [2.582, 10.65, 2.637], [7.98, 1.672, 6.601], [4.666, 3.449, 4.63], [11.126, 6.886, 7.316], [0.685, 2.203, 6.98], [11.571, 4.574, 9.767], [5.253, 7.842, 6.511], [11.022, 4.201, 11.994], [9.544, 3.447, 6.154], [7.198, 8.561, 8.823], [1.807, 4.293, 9.92], [10.413, 9.397, 1.548], [11.659, 9.801, 11.671], [5.902, 10.421, 9.549], [2.317, 10.332, 9.739], [5.477, 6.195, 9.086], [5.725, 1.591, 5.747], [12.106, 10.879, 9.503], [11.183, 1.268, 3.718], [0.246, 7.665, 11.16], [7.304, 6.646, 4.606], [0.764, 7.368, 3.981], [3.961, 11.164, 8.291], [10.93, 7.162, 2.521], [2.426, 0.039, 4.584], [6.731, 8.285, 1.916], [2.402, 8.029, 10.312], [2.35, 5.837, 1.152], [6.345, 3.137, 1.075], [2.115, 2.09, 1.539], [10.818, 3.567, 4.206], [7.291, 0.782, 9.834]]}}, "structure_relaxed_by_dft": {"cubic_cell_side_angstrom": 12.147, "positions_angstrom": {"N": [[8.491, 7.043, 5.841], [7.991, 3.025, 0.516], [5.698, 1.666, 9.72], [5.511, 10.887, 11.227], [5.973, 7.599, 8.086], [7.572, 3.703, 9.334], [11.248, 11.267, 6.047], [7.354, 7.97, 3.56], [10.743, 8.551, 6.788], [8.195, 9.364, 7.609], [9.826, 0.179, 3.857], [8.984, 9.819, 5.01], [8.528, 12.133, 6.453], [7.085, 11.528, 8.865], [7.766, 0.421, 11.47], [1.227, 9.605, 6.838], [7.723, 5.172, 3.76], [5.734, 6.588, 5.387]], "Si": [[3.43, 0.167, 1.283], [3.783, 11.521, 11.27], [8.769, 1.451, 0.357], [8.587, 2.334, 8.843], [11.066, 1.805, 11.974], [2.653, 3.845, 12.106], [8.87, 4.552, 0.735], [0.278, 0.369, 5.568], [4.108, 8.608, 2.175], [6.661, 11.565, 0.231], [7.524, 10.957, 7.284], [9.098, 8.638, 6.298], [8.09, 10.276, 1.73], [5.569, 0.935, 1.689], [0.898, 3.789, 5.136], [5.956, 3.348, 9.796], [0.068, 0.904, 1.643], [10.904, 2.753, 8.272], [6.762, 1.43, 3.644], [11.771, 9.96, 7.124], [0.389, 10.665, 1.578], [3.527, 7.557, 0.121], [5.455, 6.472, 11.438], [4.296, 11.818, 6.03], [0.802, 6.111, 5.828], [2.972, 6.855, 6.672], [2.989, 6.711, 3.237], [3.065, 6.115, 8.921], [6.587, 3.845, 3.3], [2.587, 2.5, 3.858], [2.017, 2.103, 8.987], [7.621, 6.636, 0.187], [5.835, 10.113, 5.746], [4.932, 4.234, 11.687], [8.606, 7.076, 10.189], [9.079, 5.702, 6.871], [12.025, 1.158, 9.817], [0.029, 6.06, 0.796], [4.229, 5.73, 5.064], [8.56, 0.329, 2.663], [9.668, 11.409, 5.326], [7.67, 5.371, 8.833], [10.93, 6.762, 9.575], [1.896, 8.832, 5.543], [4.049, 0.959, 9.6], [9.386, 5.135, 2.972], [7.515, 9.641, 4.068], [2.617, 10.617, 2.687], [8.004, 1.697, 6.639], [4.653, 3.467, 4.655], [11.155, 6.903, 7.278], [0.749, 2.252, 6.956], [11.571, 4.513, 9.739], [5.223, 7.857, 6.545], [11.013, 4.189, 11.983], [9.6, 3.445, 6.18], [7.238, 8.56, 8.849], [1.811, 4.269, 9.878], [10.42, 9.391, 1.543], [11.715, 9.792, 11.675], [5.911, 10.41, 9.564], [2.316, 10.292, 9.73], [5.457, 6.227, 9.079], [5.749, 1.608, 5.764], [12.127, 10.888, 9.512], [11.203, 1.275, 3.724], [0.228, 7.619, 11.152], [7.292, 6.635, 4.637], [0.738, 7.488, 3.912], [3.97, 11.141, 8.302], [10.919, 7.119, 2.533], [2.428, 0.054, 4.593], [6.738, 8.249, 1.954], [2.382, 7.975, 10.275], [2.326, 5.808, 1.168], [6.313, 3.122, 1.064], [2.13, 2.077, 1.536], [10.814, 3.564, 4.193], [7.283, 0.781, 9.827]]}}, "run_times": ["melt and quenches on learned NEPs in LAMMPS, and an anneal on PET-MAD-S 1.6, 6 runs (97 to 104 atoms): 3,228 to 4,274 s each on 4 vCPUs (AMD EPYC).", "r²SCAN+rVV10 relaxation in VASP, 6 runs (97 to 104 atoms): 393 to 1,210 s each on 16 vCPUs (AMD EPYC, Intel Xeon).", "r²SCAN response to a field in VASP, with no result: 106 s on 16 vCPUs (AMD EPYC).", "r²SCAN+rVV10 elastic constants in VASP, 6 runs (97 to 104 atoms): 672 to 1,580 s each on 16 vCPUs (AMD EPYC, Intel Xeon).", "HSE06 levels in VASP, 4 runs (97 to 104 atoms): 89 to 180 s each on 16 vCPUs (AMD EPYC, Intel Xeon).", "r²SCAN optical spectrum in VASP, 4 runs (97 to 104 atoms): 342 to 974 s each on 16 vCPUs (AMD EPYC, Intel Xeon).", "r²SCAN response to a field in VASP, 3 runs (97 to 103 atoms): 2,197 to 2,876 s each on 16 vCPUs (AMD EPYC).", "r²SCAN+rVV10 force constants in VASP, 3 runs (97 to 103 atoms): 907 to 1,618 s each on 16 vCPUs (AMD EPYC, Intel Xeon)."]}